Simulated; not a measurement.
{"formula": "Y3VO7", "space_group": "C222_1", "property": "electronic permittivity and Born charges", "method": {"name": "HSE06 perturbation theory, with the ions held, on the structure from r²SCAN", "program": "dft", "known_error": "In our tests of HSE06 on 19 crystals without moments, the electronic permittivity was typically 2% from the measured one, and at worst 35% too low."}, "notes": ["Those differ slightly, which adds to the error of any difference between the runs, and can by itself fail a check.", "The indices and the reflectance, at normal incidence, hold well below the gap and above the vibrations, and the polarisability is by Clausius and Mossotti's relation. A single permittivity is a mean over directions, and the single index and the reflectance follow from the mean electronic permittivity. The principal indices are listed lowest first, and the birefringence is their spread.", "Tensors have x along a and y in the plane of a and b, and a Born tensor is that of the atom at its site's listed position, with a row for each direction of the field. An element's sites are numbered in the structure's order.", "The remaining notes are on the crystal's structure and ground state.", "The gap in r²SCAN is typically 20 to 30% too narrow, by our tests."], "caution": "Some of these results are doubtful; see the notes after them.", "structure": {"cell": {"a": 7.475, "b": 10.297, "c": 7.247}, "sites": [["Y", "4a", 0.05, 0, 0], ["Y", "8c", 0.2308, 0.2721, 0.7623], ["V", "4a", 0.5089, 0, 0], ["O", "4b", 0, 0.1292, 0.25], ["O", "4b", 0, 0.5578, 0.25], ["O", "4b", 0, 0.8596, 0.25], ["O", "8c", 0.164, 0.3763, 0.0478], ["O", "8c", 0.1975, 0.3767, 0.4792]], "relaxed_in": "r²SCAN", "starting_structure": "a guess, made by putting other elements into another crystal's structure, and relaxing or resizing it with learned potentials"}, "values": {"electronic_permittivity": 4.71, "refractive_index": 2.17, "principal_refractive_indices": [2.139, 2.176, 2.199], "birefringence": 0.061, "reflectance_below_the_gap": 0.136, "electronic_polarisability_Å3_per_formula_unit": 18.4, "electronic_permittivity_tensor": [[4.57, 0, 0], [0, 4.73, 0], [0, 0, 4.84]], "born_charges_e": [{"site": "Y1", "mean": 3.66, "tensor": [[3.8, 0, 0], [0, 3.31, 0.06], [0, 0.08, 3.85]]}, {"site": "Y2", "mean": 4.06, "tensor": [[3.98, -0.44, -0.26], [-0.16, 4.62, 0.02], [-0.04, -0.23, 3.6]]}, {"site": "V", "mean": 7.09, "tensor": [[6.28, 0, 0], [0, 6.62, 0.04], [0, 1.67, 8.36]]}, {"site": "O1", "mean": -2.56, "tensor": [[-2.89, 0, 0.23], [0, -2.41, 0], [0.26, 0, -2.39]]}, {"site": "O2", "mean": -3.03, "tensor": [[-1.41, 0, 0.04], [0, -1.77, 0], [0.2, 0, -5.91]]}, {"site": "O3", "mean": -2.63, "tensor": [[-2.88, 0, 0.29], [0, -2.77, 0], [0.23, 0, -2.24]]}, {"site": "O4", "mean": -2.59, "tensor": [[-2.5, 1.74, -0.34], [1.7, -3.2, 0.31], [-0.44, 0.36, -2.09]]}, {"site": "O5", "mean": -2.73, "tensor": [[-2.93, 0.99, 0.1], [0.93, -2.91, -0.07], [0.36, -0.28, -2.35]]}]}, "ground_state": {"method": "r²SCAN", "program": "dft", "energy_above_hull_meV_per_atom": 71, "magnetic_order": "none"}, "notes_on_the_results": {"notes": ["The field's k-mesh was a little too coarse. So HSE06's response is corrected by two thirds of the change that r²SCAN shows from that mesh to a converged one, since HSE06's electronic permittivity changed by about that share in our tests. Uncorrected, the mean electronic permittivity is 4.62.", "The structure's stability wasn't tested in HSE06. In r²SCAN a vibration at Γ is imaginary, at 283i cm⁻¹.", "The remaining notes are on the crystal's structure and ground state.", "An estimate puts this formula's other structure higher. It rests on a stored DFT result in the DFT code's r²SCAN+rVV10, shifted by a fit to the scale of the DFT code's r²SCAN. Only the shift depends on a structure that a learned potential relaxed."]}, "run_times": {"this_property": ["HSE06 single point (22 atoms, 16 k-points): 27 s on 16 vCPUs (AMD EPYC).", "HSE06 DFPT permittivity and Born charges with their ground state (22 atoms, 16 k-points): 15 min on 16 vCPUs (AMD EPYC).", "r²SCAN DFPT permittivity and Born charges with their ground state (22 atoms, 16 k-points): 64 s on 16 vCPUs (AMD EPYC).", "r²SCAN DFPT permittivity and Born charges with their ground state (22 atoms, 60 k-points, further k-points of its own for the field's response): 35 s on 16 vCPUs (AMD EPYC).", "Together these used 4.5 vCPU-hours."]}}